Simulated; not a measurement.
{"subject": "A step of wet etching: the Si–H bond of Si(SiH₃)F₂–H, attacked in water by H₂SO₅, as an oxidant, with 3 further water molecules", "context": "The cluster is a free molecule that stands for one site of silicon, with no lattice to hold it. The etchant is met in sulfuric acid with H₂O₂. Clusters and etchants are crossed systematically, so this needn't be a workable etch, and one step's rate isn't a film's etch rate.", "cluster_smiles": "F[Si:1](F)([SiH3])[H:2]", "etchant_smiles": "[OH:3][O:4]S(O)(=O)=O", "numbered_atoms": "1 is the centre, 2 leaves it, and 3 or an atom like it attacks, and parts from 4. Protons on N, O, S and halogens are free to move, so the names are of the starting forms.", "total_charge": 0, "method": {"search": "A learned potential (OrbMol-v2), with a correction for the solvent that we fitted to DFT, searched at random for the complexes, intermediates and saddles, with protons passing directly or by way of the other molecules. It kept only paths on which the named etchant breaks the named bond, though a water may bind the centre too, and which leave the cluster's other bonds whole. So an attack by another of the molecules, on another bond or on a capping group may be faster. Most of that search ran on a quicker network that we taught to copy the potential, which then refined the lowest. All structures are closed shells, so no path by way of radicals, or of the solid's own electrons and holes, was searched.", "structures_and_vibrations": "B3LYP-D4 in PySCF, in a C-PCM continuum of water with SMD's radii (but at least 2 Å for metals), then converged the lowest candidates, followed each saddle downhill to both its ends by relaxations in short steps, and gave the vibrations, by differences of its forces. Its basis is def2-SVP on H to F, and def2-TZVP on heavier atoms without the main groups' f functions, with diffuse functions on N, chalcogens and halogens. Every structure, vibration and energy here is from DFT or beyond. ", "energies": "Final energies are single points by PySCF, in the def2-TZVPD basis with density fitting, in SMD's continuum of water at 25 °C, with SMD18's radii for Br and I and at least 2 Å for each metal. Elements past Kr have def2's scalar-relativistic core potentials, and there is no other relativity, no spin–orbit coupling and no counterpoise correction. The second continuum is C-PCM, with 1.2 times the van der Waals radii (1.32 Å for H, and at least 2.4 Å for metals) and no surface tensions. The values in a vacuum are on the same structures. There most ions with two or more negative charges don't bind their last electrons, which only the basis holds in. CCSD(T) is a composite estimate of its basis limit in a vacuum, with ωB97M-V's solvation energy added: Hartree–Fock in quadruple zeta, MP2's correlation extrapolated from triple and quadruple zeta (both by PySCF), and Psi4's DLPNO-CCSD(T) less its local MP2 in triple zeta, with its normal cut-offs, but for a tight one on pairs and looser ones on triples. The bases are jun-cc-pV(n+d)Z for H, B to F and Al to Cl, cc-pwCVnZ for the d block, and aug-cc-pwCVnZ less its highest diffuse shell for the heavier p block, with core potentials from Cu on. The d block's outer cores and the heavier p block's d shells are correlated, and other cores are frozen. On 14 small reactions of ours, the local approximation was 0.014 eV (0.6% of their mean size) from canonical CCSD(T) on average, and at most 0.04 eV (3%), and bound every complex a little too weakly.", "charges_and_bond_orders": "Charges, Wiberg's bond orders (both in intrinsic atomic orbitals) and frontier levels are ωB97M-V's in SMD. Atoms are numbered by their lines in that point's own structure, and angles are in degrees.", "free_energies": "A free energy adds to each method's energy the zero-point and thermal terms of a rigid rotor and harmonic oscillator, with Grimme's free-rotor entropy for soft modes, at 1 mol/L. Each state is the lowest arrangement that was found for it, with no symmetry number or entropy of conformers, so values are for one bond. Changes of conformer and of hydrogen bonds, the moves of protons away from an intermediate's centre or within the reactants' and products' complexes, and a metal's uptake of water are all taken to be fast.", "barriers_and_rates": "The barrier is the largest rise in free energy along the path, from the separate reactants, their complex, or any intermediate that is reached before that rise's top. B3LYP-D4, with estimated thermal terms, judges which minima off the path are so reached. But where such a minimum seemed deep enough to raise the barrier, and its way in lay within about 30 kJ/mol of that top, ωB97M-V at 25 °C settles it for all methods. Every method's barrier is along the path that is lowest by ωB97M-V, which needn't be its own lowest. Rates are Eyring's, with no tunnelling or recrossing. The continuum is that of pure water at 25 °C at every temperature, which is a rough stand-in for a hot or concentrated bath, and its own entropy is counted in the energy. Bringing molecules together costs a gas's entropy here, so a barrier from the separate reactants probably grows too fast with temperature, by roughly 15 kJ/mol in 100 K, and these rates give no reliable activation energy."}, "known_errors": "These calculations missed their check against measurements, in every method. On 31 measured rates of molecules in water, ωB97M-V's barriers are 13 kJ/mol (17%) off on average, which is over a hundredfold in rate. It orders 49 of 53 clearly different pairs of molecules' rates rightly, but its differences are about as far off as the measured ones are large. Against 19 etch rates of Si, Ge and their compounds, each taken as one site's barrier, it's 27 kJ/mol (30%) off, and orders only 16 of 21 clear pairs rightly, so it doesn't predict selectivities. Its 22 activation energies are 30 kJ/mol (51%) too low on average. No molecule tested an oxidation, fluoride's attack on Si, or any bond of Si or Ge but Si–O, and nothing tested HfO₂, ZrO₂, a low-k film or any III–V compound but AlN. For Si–Si and Si–H bonds, ωB97M-V's barriers are 4 kJ/mol (5%) off on average against five etch rates of silicon, in baths with no oxidant. In our oxidations by peroxides, ωB97M-V is on average 14 kJ/mol (about 12% of the barrier) above CCSD(T) at 100 highest saddles whose O–O is over 1.7 Å, by up to 49, but on average level with it at 292 shorter ones. So a barrier with a long O–O is probably too high, and its choice between two mechanisms with unlike O–O lengths is unreliable. The products' complex is the lowest oxidised form that was found, which may lie further steps beyond the last saddle. In our own tests, three new searches in place of the one, with an earlier and less thorough way of following them up, moved 102 barriers by 4 kJ/mol (6%) on average, 13 of them by over 10, and by at most 26. Converging and vibrating the structures again in a triple-zeta basis on every atom moved 21 smaller cases' barriers by 1.2 kJ/mol (1.4%) on average, and by at most 4. The forces leave out the grid's response. Adding it, on a finer grid, moved 34 structures' free energies by 0.3 kJ/mol on average (0.4% of a typical barrier), and by at most 3.", "separate_reactants": {"about": "The zero of every level is the cluster alone at 1 mol/L, and the etchant together with its waters at 1 mol/L, each in the continuum. That leaves out the coming together of HSO₅⁻ and H₃O⁺ from a dilute bath, whose free energy is +20 kJ/mol by ωB97M-V at 1 mol/L, from three waters round each.", "cluster": {"centre": "Si2", "centre's_charge": 1.35, "centre's_neighbours": [{"atoms": "Si2–H5", "group": "H, which leaves", "length_ang": 1.476, "bond_order": 0.89, "charge": -0.18}, {"atoms": "Si2–F1", "group": "F", "length_ang": 1.621, "bond_order": 0.63, "charge": -0.59, "hydrogen_bonds_accepted": 0, "angle_from_the_leaving_atom": 107}, {"atoms": "Si2–F3", "group": "F", "length_ang": 1.621, "bond_order": 0.63, "charge": -0.59, "hydrogen_bonds_accepted": 0, "angle_from_the_leaving_atom": 107}, {"atoms": "Si2–Si4", "group": "SiH₃", "length_ang": 2.346, "bond_order": 0.95, "charge": 0.35, "angle_from_the_leaving_atom": 119}], "highest_filled_eV": -10.514, "lowest_empty_eV": 1.002}, "etchant_with_its_waters": {"molecules": "HSO₅⁻ + H₃O⁺ + 2 H₂O", "highest_filled_eV": -10.793}}, "mechanism": "oxidation in several steps", "lowest_path_found": [{"point": "the reactants' complex", "molecules": "HSO₅⁻ + Si₂H₄F₂ + H₃O⁺ + 2 H₂O", "free_energy_at_25_C_kJ_per_mol": {"ωB97M-V": 19.5, "PBE0-D3(BJ)": 23.6, "r²SCAN-D4": 23.3, "LC-ωPBE-D3(BJ)": 19.3, "ωB97M-V in C-PCM": 22.5}, "energy_without_thermal_terms_by_ωB97M-V_kJ_per_mol": -31.3, "centre": "Si2", "centre's_charge": 1.31, "centre's_neighbours": [{"atoms": "Si2–H5", "group": "H, which leaves", "length_ang": 1.469, "bond_order": 0.88, "charge": -0.18}, {"atoms": "Si2–F1", "group": "F", "length_ang": 1.629, "bond_order": 0.61, "charge": -0.59, "hydrogen_bonds_accepted": 0, "angle_from_the_leaving_atom": 107}, {"atoms": "Si2–F3", "group": "F", "length_ang": 1.631, "bond_order": 0.6, "charge": -0.6, "hydrogen_bonds_accepted": 0, "angle_from_the_leaving_atom": 106}, {"atoms": "Si2–Si4", "group": "SiH₃", "length_ang": 2.341, "bond_order": 0.95, "charge": 0.35, "angle_from_the_leaving_atom": 122}]}, {"point": "saddle 1", "what": "Between the two ends of its descents, Si2–O6 forms and H18 moves from O6 to O13.", "unstable_mode_per_cm": "236i", "that_mode_mostly_changes": ["O6–H18", "O13–H18"], "free_energy_at_25_C_kJ_per_mol": {"ωB97M-V": 54.1, "PBE0-D3(BJ)": 51.8, "r²SCAN-D4": 44.8, "LC-ωPBE-D3(BJ)": 49.8, "ωB97M-V in C-PCM": 67.6}, "energy_without_thermal_terms_by_ωB97M-V_kJ_per_mol": 4.3, "note": "By ωB97M-V, with the thermal terms, it lies under a neighbouring minimum, and so is no barrier from that side.", "centre": "Si2", "centre's_charge": 1.31, "centre's_neighbours": [{"atoms": "Si2–H5", "group": "H, which leaves", "length_ang": 1.482, "bond_order": 0.84, "charge": -0.21}, {"atoms": "Si2–F1", "group": "F", "length_ang": 1.646, "bond_order": 0.59, "charge": -0.6, "hydrogen_bonds_accepted": 0, "angle_from_the_leaving_atom": 117}, {"atoms": "Si2–F3", "group": "F", "length_ang": 1.695, "bond_order": 0.51, "charge": -0.65, "hydrogen_bonds_accepted": 0, "angle_from_the_leaving_atom": 94}, {"atoms": "Si2–Si4", "group": "SiH₃", "length_ang": 2.351, "bond_order": 0.93, "charge": 0.31, "angle_from_the_leaving_atom": 125}, {"atoms": "Si2–O6", "group": "O(O)", "length_ang": 1.967, "bond_order": 0.37, "charge": -0.45, "hydrogen_bonds_accepted": 1, "angle_from_the_leaving_atom": 78}], "other_changing_bonds": [{"atoms": "O6–H18", "length_ang": 1.27, "bond_order": 0.36}, {"atoms": "O13–H18", "length_ang": 1.153, "bond_order": 0.47}]}, {"point": "intermediate 1", "what": "an adduct", "molecules": "Si₂H₄SO₅F₂²⁻ + 2 H₃O⁺ + H₂O", "free_energy_at_25_C_kJ_per_mol": {"ωB97M-V": 57.7, "LC-ωPBE-D3(BJ)": 54.1, "ωB97M-V in C-PCM": 74.3}, "energy_without_thermal_terms_by_ωB97M-V_kJ_per_mol": 4.5, "centre": "Si2", "centre's_charge": 1.31, "centre's_neighbours": [{"atoms": "Si2–H5", "group": "H, which leaves", "length_ang": 1.485, "bond_order": 0.84, "charge": -0.21}, {"atoms": "Si2–F1", "group": "F", "length_ang": 1.65, "bond_order": 0.58, "charge": -0.61, "hydrogen_bonds_accepted": 0, "angle_from_the_leaving_atom": 118}, {"atoms": "Si2–F3", "group": "F", "length_ang": 1.705, "bond_order": 0.49, "charge": -0.65, "hydrogen_bonds_accepted": 0, "angle_from_the_leaving_atom": 93}, {"atoms": "Si2–Si4", "group": "SiH₃", "length_ang": 2.354, "bond_order": 0.92, "charge": 0.3, "angle_from_the_leaving_atom": 125}, {"atoms": "Si2–O6", "group": "O(O)", "length_ang": 1.915, "bond_order": 0.41, "charge": -0.48, "hydrogen_bonds_accepted": 1, "angle_from_the_leaving_atom": 79}]}, {"point": "saddle 2", "what": "Between the two ends of its descents, H5–O6 forms, Si2–H5 breaks, O6–O7 breaks and H19 moves from O12 to O9.", "unstable_mode_per_cm": "478i", "that_mode_mostly_changes": ["H5–O6", "O6–O7"], "free_energy_at_25_C_kJ_per_mol": {"ωB97M-V": 97.1, "PBE0-D3(BJ)": 80.9, "r²SCAN-D4": 53.8, "LC-ωPBE-D3(BJ)": 110.7, "ωB97M-V in C-PCM": 112.2}, "energy_without_thermal_terms_by_ωB97M-V_kJ_per_mol": 42.1, "centre": "Si2", "centre's_charge": 1.38, "centre's_neighbours": [{"atoms": "Si2–H5", "group": "H, which leaves", "length_ang": 1.576, "bond_order": 0.59, "charge": -0.23}, {"atoms": "Si2–F1", "group": "F", "length_ang": 1.666, "bond_order": 0.53, "charge": -0.62, "hydrogen_bonds_accepted": 0, "angle_from_the_leaving_atom": 164}, {"atoms": "Si2–F3", "group": "F", "length_ang": 1.676, "bond_order": 0.54, "charge": -0.58, "hydrogen_bonds_accepted": 1, "angle_from_the_leaving_atom": 91}, {"atoms": "Si2–Si4", "group": "SiH₃", "length_ang": 2.352, "bond_order": 0.9, "charge": 0.31, "angle_from_the_leaving_atom": 94}, {"atoms": "Si2–O6", "group": "O(O)", "length_ang": 1.708, "bond_order": 0.65, "charge": -0.54, "hydrogen_bonds_accepted": 0, "angle_from_the_leaving_atom": 68}], "other_changing_bonds": [{"atoms": "H5–O6", "length_ang": 1.838, "bond_order": 0.15}, {"atoms": "O6–O7", "length_ang": 1.627, "bond_order": 0.75}, {"atoms": "O9–H19", "length_ang": 1.529, "bond_order": 0.18}, {"atoms": "O12–H19", "length_ang": 1.027, "bond_order": 0.64}]}, {"point": "the products' complex", "molecules": "Si₂H₄OF₂ + HSO₄⁻ + H₃O⁺ + 2 H₂O", "free_energy_at_25_C_kJ_per_mol": {"ωB97M-V": -443.3, "PBE0-D3(BJ)": -442.6, "r²SCAN-D4": -437.2, "LC-ωPBE-D3(BJ)": -449.2, "ωB97M-V in C-PCM": -437.7}, "energy_without_thermal_terms_by_ωB97M-V_kJ_per_mol": -503.6, "centre": "Si2", "centre's_charge": 1.62, "centre's_neighbours": [{"atoms": "Si2–H5", "group": "H(O), which leaves", "length_ang": 2.316, "bond_order": 0, "charge": 0.4}, {"atoms": "Si2–F1", "group": "F", "length_ang": 1.621, "bond_order": 0.61, "charge": -0.57, "hydrogen_bonds_accepted": 1}, {"atoms": "Si2–F3", "group": "F", "length_ang": 1.614, "bond_order": 0.63, "charge": -0.58, "hydrogen_bonds_accepted": 0}, {"atoms": "Si2–Si4", "group": "SiH₃", "length_ang": 2.334, "bond_order": 0.94, "charge": 0.35}, {"atoms": "Si2–O6", "group": "OH", "length_ang": 1.622, "bond_order": 0.8, "charge": -0.88, "hydrogen_bonds_accepted": 1}]}], "barrier": {"at_25_C_kJ_per_mol": {"ωB97M-V": 97.1, "PBE0-D3(BJ)": 80.9, "r²SCAN-D4": 53.8, "LC-ωPBE-D3(BJ)": 110.7, "ωB97M-V in C-PCM": 112.2}, "range_over_the_methods_kJ_per_mol": 58.4, "that_range_as_percent_of_ωB97M-V's_barrier": 60, "by_ωB97M-V_it_runs": "from the separate reactants to saddle 2", "its_parts_by_ωB97M-V_kJ_per_mol": {"energy_in_a_vacuum": 110.1, "the_continuum": -68.0, "zero_point_energy": 2.1, "thermal_enthalpy": -0.7, "minus_T_times_entropy": 53.7}, "the_same_rise_by_the_structures'_B3LYP-D4_kJ_per_mol": 80.3}, "rates": [{"celsius": 25, "barrier_by_ωB97M-V_kJ_per_mol": 97.1, "log10_of_the_rate_per_second_with_1_mol_per_L_of_etchant_with_its_parts_together": {"ωB97M-V": -4.2, "PBE0-D3(BJ)": -1.4, "r²SCAN-D4": 3.4, "LC-ωPBE-D3(BJ)": -6.6, "ωB97M-V in C-PCM": -6.9}}, {"celsius": 80, "barrier_by_ωB97M-V_kJ_per_mol": 107.7, "log10_of_the_rate_per_second_with_1_mol_per_L_of_etchant_with_its_parts_together": {"ωB97M-V": -3.1, "PBE0-D3(BJ)": -0.7, "r²SCAN-D4": 3.3, "LC-ωPBE-D3(BJ)": -5.1, "ωB97M-V in C-PCM": -5.3}}, {"celsius": 130, "barrier_by_ωB97M-V_kJ_per_mol": 117.4, "log10_of_the_rate_per_second_with_1_mol_per_L_of_etchant_with_its_parts_together": {"ωB97M-V": -2.3, "PBE0-D3(BJ)": -0.2, "r²SCAN-D4": 3.3, "LC-ωPBE-D3(BJ)": -4.0, "ωB97M-V in C-PCM": -4.2}}], "net_reaction": {"about": "That bond's reaction with the neutral reagent, between separate molecules in the continuum with no explicit water, each at 1 mol/L but for water, which is pure. The path's own products may differ from these, as by taking up water. Against eight measured equilibria, ωB97M-V's net reactions are 28 kJ/mol (109%) too favourable for the four in which HF replaces a borate's OH, and 6 (47%) off on average for the rest.", "smiles": "F[SiH](F)[SiH3] + O=S(=O)(O)OO >> O=S(=O)(O)O + O[Si](F)(F)[SiH3]", "free_energy_at_25_C_kJ_per_mol": {"ωB97M-V": -477.2, "PBE0-D3(BJ)": -470.0, "r²SCAN-D4": -466.7, "LC-ωPBE-D3(BJ)": -480.9, "CCSD(T)": -486.5, "ωB97M-V in C-PCM": -474.1}, "energy_without_thermal_terms_by_ωB97M-V_kJ_per_mol": -482.2}, "other_saddles_or_held_points": {"about": "These are the structures' own B3LYP-D4 energies, with no thermal terms, above the reactants' complex. None is on the paths above.", "list": [{"between": ["the reactants' complex", "the products' complex"], "is_a_saddle": true, "energy_kJ_per_mol": 73.8, "changing_bonds_ang": ["Si–H 1.56", "H–O 1.84", "O–O 1.64", "O–H 1.53", "O–H 1.03"]}]}, "starts_in_the_search": 8730, "series": ["Si–H, with F or SiH₃ on the centre, in which what changes is the number of SiH₃ groups on the centre", "Si(SiH₃)–H, with H or F on the centre, in which what changes is the number of F groups on the centre", "Si(SiH₃)F₂–H with each etchant"], "structures_ang": {"the separate cluster": ["F 0.744 1.172 1.769", "Si -0.167 1.025 0.436", "F 0.447 2.118 -0.592", "Si 0.087 -1.126 -0.465", "H -1.520 1.492 0.795", "H -0.664 -1.192 -1.743", "H 1.530 -1.375 -0.700", "H -0.457 -2.113 0.500"], "the reactants' complex": ["F -0.260 -2.148 2.750", "Si 0.505 -0.882 2.070", "F 1.986 -1.016 2.742", "Si -0.478 1.122 2.774", "H 0.680 -1.204 0.648", "O -1.567 -1.642 -2.555", "O -1.514 -1.699 -1.117", "S -2.432 -0.488 -0.447", "O -1.878 0.765 -0.963", "O -2.145 -0.743 0.951", "O -3.796 -0.714 -0.863", "O 0.628 1.258 -1.432", "O 2.034 1.273 0.714", "O 1.034 -0.851 -2.889", "H 0.486 1.850 3.641", "H -1.702 0.838 3.564", "H -0.813 1.974 1.611", "H -0.639 -1.350 -2.763", "H 1.203 1.269 -0.582", "H 0.889 0.457 -1.999", "H -0.336 1.099 -1.172", "H 2.220 2.171 1.034", "H 2.907 0.864 0.589", "H 1.351 -0.689 -3.793", "H 1.639 -1.513 -2.513"], "saddle 1": ["F 1.332 -0.704 -3.022", "Si -0.175 -0.419 -2.424", "F -0.932 -0.795 -3.893", "Si -0.866 1.828 -2.370", "H -0.827 -1.529 -1.691", "O 0.643 -0.266 -0.642", "O 1.716 0.694 -0.521", "S 1.569 1.519 0.912", "O 1.837 0.558 1.960", "O 2.559 2.547 0.708", "O 0.184 2.011 0.937", "O -1.721 0.412 1.507", "O 1.099 -2.266 0.640", "O -0.675 -1.700 2.554", "H -1.945 1.987 -1.358", "H 0.225 2.782 -2.050", "H -1.432 2.212 -3.692", "H 0.950 -1.314 0.007", "H -0.271 -1.484 3.413", "H -0.948 1.050 1.267", "H -2.165 0.156 0.676", "H 0.489 -2.153 1.426", "H 2.009 -2.289 0.985", "H -1.326 -2.398 2.740", "H -1.328 -0.439 1.929"], "intermediate 1": ["F 1.729 -1.077 -2.716", "Si 1.397 -1.597 -1.186", "F 2.461 -2.920 -1.329", "Si -0.527 -2.931 -0.940", "H 2.180 -1.002 -0.072", "O 0.434 0.030 -0.880", "O -0.643 0.294 -1.812", "S -1.952 0.885 -0.991", "O -2.205 -0.080 0.090", "O -2.940 0.861 -2.042", "O -1.565 2.187 -0.494", "O 0.562 2.107 2.263", "O -0.775 -0.112 2.188", "O 1.595 2.073 -0.151", "H -1.684 -2.493 -1.760", "H -0.223 -4.340 -1.313", "H -0.947 -2.935 0.488", "H -0.044 2.853 2.419", "H -1.343 -0.092 1.323", "H 1.214 2.143 2.984", "H 1.240 2.189 0.788", "H -0.145 -0.854 2.114", "H -0.234 0.755 2.245", "H 1.330 2.857 -0.666", "H 1.085 1.202 -0.549"], "saddle 2": ["F -1.412 -2.111 1.129", "Si -1.175 -0.483 1.393", "F 0.402 -0.719 1.911", "Si -2.758 -0.220 3.113", "H -0.929 1.064 1.219", "O -1.339 0.013 -0.232", "O -1.787 -1.074 -1.357", "S -0.595 -1.226 -2.397", "O 0.536 -1.847 -1.693", "O -1.168 -2.074 -3.417", "O -0.253 0.124 -2.875", "O 2.251 -0.933 -0.040", "O 2.920 1.493 -0.711", "O 0.437 1.991 -1.287", "H -3.070 -1.469 3.859", "H -4.022 0.286 2.508", "H -2.284 0.805 4.082", "H 3.310 2.024 0.005", "H 1.594 -1.258 -0.759", "H 1.719 -0.849 0.791", "H 2.566 0.000 -0.293", "H -0.077 1.787 -0.475", "H 3.534 1.562 -1.463", "H 1.422 1.869 -1.060", "H 0.179 1.245 -1.951"], "the products' complex": ["F -1.929 -1.427 -0.686", "Si -0.409 -1.983 -0.780", "F -0.581 -3.529 -0.348", "Si 0.460 -1.780 -2.937", "H 0.188 -1.111 1.281", "O 0.491 -1.218 0.332", "O 2.349 0.588 -0.333", "S 1.664 2.028 -0.414", "O 0.476 1.877 -1.254", "O 1.312 2.392 0.972", "O 2.700 2.868 -0.972", "O -0.936 1.657 2.030", "O -2.084 1.515 -0.224", "O -0.409 -0.803 2.799", "H -0.265 -2.730 -3.814", "H 0.260 -0.387 -3.397", "H 1.903 -2.114 -2.885", "H 1.687 -0.100 -0.040", "H -0.034 1.963 1.672", "H -1.520 1.564 1.173", "H -0.788 0.729 2.395", "H -1.245 1.639 -0.727", "H -2.361 0.604 -0.420", "H 0.237 -0.885 3.521", "H -1.165 -1.357 3.055"]}, "run_times": ["search by a learned potential (OrbMol-v2) plus a model of solvation (25 atoms): 639 s on 32 vCPUs (AMD EPYC).", "convergence of saddles, with the descents to their ends, by B3LYP-D4 in C-PCM water, in PySCF, 3 runs (25 atoms): 868 to 1,218 s each on 8 vCPUs (AMD EPYC, Intel Xeon).", "relaxation of the lowest candidates by B3LYP-D4 in C-PCM water, in PySCF, 4 runs (17 to 25 atoms): 199 to 765 s each on 8 vCPUs (AMD EPYC, Intel Xeon).", "vibrations by B3LYP-D4 in C-PCM water, in PySCF, 6 runs (17 to 25 atoms): 281 to 1,380 s each on 16 vCPUs (AMD EPYC, Intel Xeon).", "def2-TZVPD single points in PySCF, in four functionals in SMD water, and in ωB97M-V also in C-PCM and a vacuum, 6 runs (25 atoms): 535 to 743 s each on 8 vCPUs (AMD EPYC).", "search by a learned potential (OrbMol-v2) plus a model of solvation, 4 runs (7 to 9 atoms): 15 to 193 s each on 4 vCPUs (AMD EPYC).", "relaxation of the lowest candidates by B3LYP-D4 in C-PCM water, in PySCF, 4 runs (7 to 9 atoms): 29 to 68 s each on 4 vCPUs (AMD EPYC).", "vibrations by B3LYP-D4 in C-PCM water, in PySCF, 4 runs (7 to 9 atoms): 63 to 151 s each on 4 vCPUs (AMD EPYC).", "search by a learned potential (OrbMol-v2) plus a model of solvation (17 atoms): 750 s on 16 vCPUs (AMD EPYC).", "def2-TZVPD single points in PySCF, in four functionals in SMD water, and in ωB97M-V also in C-PCM and a vacuum, 5 runs (7 to 17 atoms): 66 to 347 s each on 4 vCPUs (AMD EPYC)."]}